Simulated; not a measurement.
{"formula": "CsBe2SbCl8", "space_group": "R-3", "property": "band gap", "method": {"name": "HSE06, without phonons or spin–orbit coupling, but for the values that name the coupling", "program": "dft"}, "notes": ["HSE06's band edges were sought on its k-mesh, at points where the ground state's bands lie at or near their edges, and where its own levels pointed to a narrower gap. So a place that symmetry doesn't fix is usually taken from those bands, and is only rough.", "The change that spin–orbit coupling makes to the gap is from HSE06 made self-consistent with it.", "Coordinates of k are in the reciprocal axes of the conventional cell."], "caution": "The crystal's structure or ground state is in some doubt; see the notes after the results.", "values": {"band_gap_eV": 4.25, "gap_type": "indirect", "valence_top_at": "near k = (0.05, 0.24, 0.42)", "conduction_bottom_at": "zone-boundary point k = (0.5, 0, 0.5)", "least_direct_gap_eV": 4.33, "least_direct_gap_at": "near k = (0.05, 0.24, 0.42)", "band_gap_with_spin_orbit_eV": 3.91, "least_direct_gap_with_spin_orbit_eV": 4.01}, "structure": {"cell": {"a": 6.169, "c": 27.518}, "sites": [["Cs", "3a", 0, 0, 0], ["Be", "6c", 0, 0, 0.2495], ["Sb", "3b", 0, 0, 0.5], ["Cl", "6c", 0, 0, 0.3198], ["Cl", "18f", 0.0113, 0.3202, 0.7766]], "relaxed_in": "r²SCAN+rVV10", "starting_structure": "a calculated one from the Alexandria database"}, "ground_state": {"method": "r²SCAN+rVV10", "program": "dft", "energy_above_hull_meV_per_atom": 47, "band_gap_eV": 3.63, "band_gap_with_spin_orbit_eV": 3.31, "magnetic_order": "none"}, "notes_on_the_results": {"notes": ["The remaining notes are on the crystal's structure and ground state.", "The crystal's relaxation moved far from the starting structure."], "on_the_method": {"known_error": "In our tests on ten ionic halides to which it gave 4 to 6 eV, HSE06 was 1.1 to 2.6 eV narrower than the measured band gap."}}, "run_times": {"this_property": ["HSE06 single point with band energies, 2 runs (12 atoms, bands at 4 k-points): 13 s (16 k-points) and 18 s (25 k-points) on 16 vCPUs (Intel Xeon).", "HSE06+SOC single point with band energies (12 atoms, 16 k-points, bands at 4 k-points): 1.9 min on 16 vCPUs (Intel Xeon).", "Together these used 39 vCPU-minutes."]}}